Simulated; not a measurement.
{"formula": "SrNiRhSb2", "space_group": "P4/nmm", "property": "phonon-limited electrical resistivity", "method": {"name": "An attempt at harmonic phonons and their coupling to each spin's electrons by linear response in PBEsol, without spin–orbit coupling", "program": "dft", "known_error": "It leaves out magnons and disorder of the spins, and in our tests it gave 0.24 to 0.79 times the measured resistivities of seven magnets that are ordered at 300 K, and Fe's current a polarisation of 21%, against 77% measured in a film (arXiv:2412.20531)."}, "notes": ["It's in PBEsol since we don't run r²SCAN's linear response on magnets.", "The remaining notes are on the crystal's structure and ground state.", "The magnetic orders were compared without spin–orbit coupling, which is strong on Rh, and can change which is lowest."], "caution": "The crystal's structure or ground state is in some doubt; see the notes after the results.", "values": {"resistivity_300K_microohm_cm": null}, "structure": {"origin_choice": 2, "cell": {"a": 4.523, "c": 10.365}, "sites": [["Sr", "2c", 0.25, 0.25, 0.249], ["Ni", "2c", 0.25, 0.25, 0.6194], ["Rh", "2a", 0.75, 0.25, 0], ["Sb", "2b", 0.75, 0.25, 0.5], ["Sb", "2c", 0.25, 0.25, 0.8657]], "relaxed_in": "r²SCAN", "starting_structure": "a calculated one from the Open Quantum Materials Database"}, "ground_state": {"method": "r²SCAN", "program": "dft", "energy_above_hull_meV_per_atom": 0, "magnetic_order": "ferromagnetic", "kind_of_order_is_decided_in_this_method": false}, "notes_on_the_results": {"notes": ["No value is given. PBEsol loses its moments, so the response would be of another state than the ground state's. Either state may be the real one.", "The remaining notes are on the crystal's structure and ground state.", "The magnetic order is undecided, since the lowest states are too close to rank with confidence. DFT often gives a metal weak moments that the real one lacks, so this one's may not be real."]}, "run_times": {"this_property": ["PBEsol single point, 3 runs (10 atoms): from 19 s (432 k-points) to 48 s (432 k-points, spin-polarised) on 4 vCPUs (Intel Xeon), summing to 91 s.", "PBEsol relaxation (10 atoms, 192 k-points, 5 steps): 23 s on 4 vCPUs (Intel Xeon).", "Together these used 7.6 vCPU-minutes."]}}